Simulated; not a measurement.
{"formula": "K3BiAs6Se12", "space_group": "P-3", "property": "relaxed structure and formation energy", "method": {"name": "r²SCAN+rVV10", "program": "our DFT code", "known_error": "On compounds with a large volume per atom in our tests, it missed measured formation enthalpies by 0.06 eV per atom and volumes by 1.7% on average. Its competing phases and elements may have used any of our builds. Put on one zero, their energies agreed within 0.13 meV per atom in nine of ten, but about one magnetic run in fifty ended in another state."}, "notes": ["A learned potential took the relaxation's first steps, and DFT finished it. No distortion of lower symmetry was looked for, except any that an order of spins or orbitals brings, so the crystal may be unstable against one.", "The values with spin–orbit coupling rest on a further run, with no atom moved. All the others leave it out. In our tests on six compounds, our DFT code and VASP differed by 0.01 eV per atom on average in the coupling's effect on the formation energy.", "The hull is built from a list of measured and predicted phases of these elements, in the same method. Most of those were relaxed by a learned potential and then loosely by DFT, which in a few left the potential's cell as it was.", "Without spin–orbit coupling, which lowers free atoms of Tl, Pb, Bi and Po, the cohesive energy is too high.", "A label such as K1 counts that element's sites, in the structure's order.", "Our list of phases has no other structure of this formula, so none was compared.", "Without spin–orbit coupling, the gap in r²SCAN+rVV10 of a compound of Pb, Bi or Po can be far wider than the real one, as it is in PbTe and Bi₂Te₃.", "With spin–orbit coupling a gap in r²SCAN+rVV10 is usually too narrow, so it needn't be nearer the real one than the gap without."], "caution": "Some of these results are doubtful; see the notes after them.", "values": {"formation_energy_eV_per_atom": -0.504, "energy_above_hull_meV_per_atom": 0, "cohesive_energy_eV_per_atom": 3.05, "band_gap_eV": 1.7, "gap_is_direct": true, "least_direct_gap_eV": 1.7, "density_g_per_cm3": 4.56, "volume_Å3_per_atom": 28.53, "magnetic_order": "none", "formation_energy_with_spin_orbit_eV_per_atom": -0.491, "band_gap_with_spin_orbit_eV": 1.48, "least_direct_gap_with_spin_orbit_eV": 1.48, "dimensions_of_bonding": 3, "is_polar": false, "nearest_neighbours_Å": {"As–Se": 2.35, "Bi–Se": 2.97, "K–Se": 3.26}, "neighbours": {"K1": "6 Se at 3.26 Å [KSe₆ octahedron, angles 81 to 99°]", "K2": "9 Se (3 at 3.47, 3 at 3.53 and 3 at 3.70 Å) and 3 As at 3.99 Å [KSe₉As₃ cuboctahedron; 6 more As at 4.55 to 4.56 Å]", "Bi": "6 Se at 2.97 Å [BiSe₆ octahedron]", "As": "3 Se (1 at 2.35, 1 at 2.44 and 1 at 2.46 Å) and 1 K at 3.99 Å", "Se1": "1 As at 2.35 Å, 1 Bi at 2.97 Å and 2 K at 3.26 and 3.47 Å", "Se2": "2 As at 2.44 and 2.46 Å (85° apart) and 2 K at 3.53 and 3.70 Å"}, "shortest_distances_of_other_pairs_Å": {"K–Bi": 3.81}, "lowest_mixture_of_other_formulas": [{"formula": "As2Se3", "space_group": "P2_1/c", "share_of_atoms": 0.455, "formation_energy_eV_per_atom": -0.137, "structure_is_from": "the Materials Project"}, {"formula": "KAsSe2", "space_group": "Cc", "share_of_atoms": 0.364, "formation_energy_eV_per_atom": -0.713, "structure_is_from": "the Materials Project"}, {"formula": "KBiSe2", "space_group": "R-3m", "share_of_atoms": 0.182, "formation_energy_eV_per_atom": -0.928}], "energy_above_that_mixture_meV_per_atom": -14}, "structure": {"cell": {"a": 9.752, "c": 7.622}, "sites": [["K", "1a", 0, 0, 0], ["K", "2d", "1/3", "2/3", 0.172], ["Bi", "1b", 0, 0, 0.5], ["As", "6g", 0.156, 0.4549, 0.6313], ["Se", "6g", 0.0635, 0.7861, 0.2808], ["Se", "6g", 0.0946, 0.629, 0.8062]], "relaxed_in": "r²SCAN+rVV10", "before_relaxation": {"source": "a calculated one from the Materials Project", "space_group": "P-3", "cell": {"a": 9.891, "c": 7.962}, "sites": [["K", "1a", 0, 0, 0], ["K", "2d", "1/3", "2/3", 0.1654], ["Bi", "1b", 0, 0, 0.5], ["As", "6g", 0.157, 0.4541, 0.631], ["Se", "6g", 0.0632, 0.7872, 0.2863], ["Se", "6g", 0.0944, 0.6269, 0.8004]]}}, "notes_on_the_results": {"notes": ["Through its 6 Se, Bi shares corners with 6 As. Through its 3 Se, As shares corners with 1 Bi and 2 As (As–Se–As 85°). That count leaves out K.", "The formation energy is relative to bcc K, rhombohedral Bi, grey As and trigonal Se.", "No moments survive from a start with parallel spins.", "The band gap is direct, at A.", "Its band edges weren't searched for again with spin–orbit coupling, so its gap with that may be too wide."]}, "run_times": {"relaxation_and_ground_state": ["Our DFT code, r²SCAN+rVV10 single point, 2 runs (22 atoms): 10 s (12 k-points) and 21 s (18 k-points, spin-polarised) on 4 vCPUs.", "Our DFT code, r²SCAN+rVV10 single point (22 atoms, 80 k-points): 11 s on 16 vCPUs (Intel Xeon).", "Our DFT code, r²SCAN+rVV10 relaxation (22 atoms, 18 k-points, 7 steps): 26 s on 4 vCPUs (AMD EPYC).", "Our DFT code, r²SCAN+rVV10 single point with band energies, 2 runs (22 atoms, 18 k-points): 16 s (bands at 10 k-points) and 26 s (bands at 21 k-points) on 4 vCPUs (Intel Xeon 6975P-C).", "Our DFT code, r²SCAN+rVV10+SOC single point with band energies (22 atoms, 12 k-points, bands at 8 k-points): 19 s on 16 vCPUs (AMD EPYC).", "Together these used 15 vCPU-minutes."]}}